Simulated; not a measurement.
{"formula": "LuBiO4", "space_group": "P2/c", "property": "lattice thermal conductivity", "of": {"temperature_K": 300}, "method": {"name": "harmonic phonons by finite displacements in r²SCAN", "program": "Our DFT code for the forces and phonopy 4.13 for the interpolation, with our own scripts for the force constants and sums", "known_error": "In our tests of r²SCAN, 11 of 136 crystals with a measured structure had an imaginary mode, and in 7 crystals whose lowest mode was at 20i to 73i cm⁻¹, VASP's lay within 9 cm⁻¹ of it."}, "notes": ["Wavevectors q are in the reciprocal axes of the conventional cell.", "The vibrations are calculated without spin–orbit coupling, which can shift them with such heavy atoms."], "caution": "Some of these results are doubtful; see the notes after them.", "structure": {"cell": {"a": 5.184, "b": 5.415, "c": 5.404, "beta": 92.38}, "sites": [["Lu", "2e", 0, 0.2413, 0.25], ["Bi", "2f", 0.5, 0.7318, 0.25], ["O", "4g", 0.2424, 0.0502, 0.5575], ["O", "4g", 0.2463, 0.4542, -0.0341]], "relaxed_in": "r²SCAN", "starting_structure": "a calculated one, made by putting other elements into a structure from the Materials Project or the Crystallography Open Database and relaxing it with the learned potential PET-OMat"}, "values": {"conductivity_W_per_m_K": null}, "ground_state": {"method": "r²SCAN", "program": "our DFT code", "energy_above_hull_meV_per_atom": 0, "magnetic_order": "none"}, "notes_on_the_results": {"notes": ["No conductivity was calculated, since the Boltzmann equation needs every phonon to be real.", "There are imaginary modes at 1 of the 8 wavevectors that were calculated. The lowest calculated mode is 18i cm⁻¹ at q = (0, 1/2, 1/2). It has 68% of its kinetic energy on Bi and 24% on O. O moves furthest. So the crystal would probably distort at 0 K, unless zero-point motion prevents it. Heat can make such a structure stable, which harmonic phonons can't show.", "The remaining notes are on the crystal's structure and ground state.", "At its size, the gap in r²SCAN is typically 20 to 40% too narrow, by our tests, and can be under half the real one."]}, "run_times": {"this_property": ["Our DFT code, r²SCAN single point, 85 runs: from 13 s (12 atoms, 384 k-points) to 84 s (24 atoms, 192 k-points) on 16 vCPUs (AMD EPYC), summing to 62 min.", "Our DFT code, r²SCAN DFPT permittivity and Born charges with their ground state (12 atoms, 150 k-points, further k-points of its own for the field's response): 1.7 min on 16 vCPUs (AMD EPYC).", "phonopy, phonon spectrum and thermal properties from given force constants (12 atoms): 4 s on 4 vCPUs (AMD EPYC).", "phonopy, phonon density of states from given force constants (12 atoms): 3 s on 4 vCPUs (AMD EPYC).", "Together these used 17 vCPU-hours."]}}